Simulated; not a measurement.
{"material": "amorphous SiO₂/largely crystalline HfO₂ with an oxide layer of Ba, at 3.6×10¹⁴ cations/cm²", "family": "thinner and thicker dipole layers between amorphous silica and largely crystalline hafnia", "design": {"dopant": "Ba", "codopant": null, "share": 50, "cations": 4}, "added_cations_1e14_per_cm2": {"Ba": 3.63}, "method": "Learned potentials made this structure. NEP89 quenched the two films, and PET-MAD relaxed them, and then, with every mass set to 25 u, melted the middle of the stack at 5000 K, held it at 3200 K for 4.5 ps, cooled it to 1400 K in 9 ps and then to 100 K, and relaxed it. r²SCAN at 500 eV (PAW, Γ point, dipole correction) then relaxed it for up to 12 steps, towards 0.12 eV/Å. Atoms tagged 0 stayed where the potentials put them, and those tagged 2 moved as one body. The undoped stacks' and crystalline oxides' values were calculated beforehand in the DFT code, with the same PAW files. A threshold shift is the vacuum step of a blank, which is the same stack with a layer of HfO₂, less this stack's. The blank's layer has as many cations as this one. What HSE06 adds to the blank is taken from a blank with eight. No cell was tested for whether bonds still join the silica to the hafnia.", "check_against_measurements": "At this dose the method failed its check. With La, Al and Y, mean shifts from the blank were 0.165 V off, where predicting no shift gives 0.166, though the three came out in the measured order. From the stack with no layer, which wasn't the check's zero, they were 0.05 V off. The measured values were interpolated or scaled from other doses, and the other elements and quantities are unchecked at this one. No measured shift was compared for Ba.", "limits": "There is no silicon channel, gate metal or fixed charge, and the layer was put at the interface by hand. The potentials have no explicit long-range electrostatics. PET-MAD's energies favour large dipoles more than r²SCAN's do, so it probably exaggerates differences between layers. The slab's free faces can set its gap. The melt's height is fixed by an assumed volume for each oxide, which the added thickness mostly repeats.", "note": "This is one small glass. Its step scatters from glass to glass by 0.6 to 1.2 V, depending on the layer, so only the mean of many is a prediction. A state's shares are as the DFT code divides it among the atoms, and another division would give other shares.", "zero_of_the_shifts": "The blank only adds HfO₂ to HfO₂, which should shift nothing, yet its vacuum step lies 0.21 ± 0.05 V from that of the stack with no layer, for an unknown cause. So the zero of these shifts is unsure by about that much, and those from the blank were mostly more negative than the measured ones.", "threshold_shift_of_all_cells_V": {"mean": -0.871, "standard_error": 0.087, "cells": 127, "mean_from_the_stack_with_no_layer": -0.658}, "r2SCAN": {"vacuum_step_hafnia_less_silica_eV": 1.706, "slab_gap_eV": 2.083, "highest_filled_state_shares": {"Si": 0.0, "O": 0.94, "Hf": 0.04, "Ba": 0.02}, "lowest_empty_state_shares": {"Si": 0.26, "O": 0.71, "Hf": 0.0, "Ba": 0.04}, "threshold_shift_V": -3.044, "largest_force_left_eV_per_angstrom": 0.045, "dopants": {"Ba": {"effective_coordination_number": 5.03, "oxygen_bond_angstrom": 2.664, "share_of_its_oxygens_on_Si": 0.45, "share_of_its_oxygens_on_Hf": 0.65}}, "Si_O_Si_bridges": 44, "oxygens_on_one_Si": 8, "O_O_bonds": 0}, "structure_from_the_learned_potentials": {"cell_angstrom": [10.5, 10.5, 28.0], "elements": "Si O O O O Si Si O O O Si O Si O O Si Si O Si Si O O O O O O O Si O O Si O O O O O O O Si O Si Si O O Si O Si O O O O Si O O O O Si O O O Si O O Si O O Si O O Si Si Si O O O O Hf O O Hf Hf O O O O O Hf O O O O O Hf O O O Hf O O O O O O Hf O O Hf Hf Hf O O O O O Hf O O Hf Hf Hf O O Hf O O Hf O O O O Hf Hf O O Hf O Hf O Hf Hf O Hf Hf O O O Ba O O Ba Ba Ba", "tags": "11111010010010001101010101001101001111001001101010010010000111100101101111211121121112111212112221221111212212122111111222222121212211222212222211111111", "positions_angstrom": [[8.846, 3.628, 14.858], [7.346, 6.933, 13.088], [2.964, 8.594, 10.994], [8.518, 9.116, 12.06], [9.334, 5.093, 14.365], [1.683, 9.349, 5.817], [9.034, 7.275, 9.344], [3.358, 4.165, 8.413], [4.925, 0.256, 5.575], [8.923, 8.888, 9.575], [9.61, 0.079, 6.002], [5.833, 0.377, 8.042], [2.989, 2.141, 11.392], [0.012, 7.313, 8.694], [5.95, 8.423, 5.246], [5.747, 9.278, 8.312], [8.846, 2.157, 9.843], [1.508, 2.809, 11.358], [7.364, 8.308, 6.09], [7.465, 2.711, 12.575], [2.105, 6.207, 7.661], [10.296, 4.769, 11.98], [8.967, 1.576, 5.824], [1.609, 0.236, 17.267], [4.511, 8.769, 7.366], [5.358, 8.756, 9.777], [7.072, 8.589, 7.673], [4.584, 9.181, 5.772], [9.436, 0.747, 10.373], [2.659, 0.576, 11.831], [1.116, 0.447, 8.122], [3.893, 2.921, 12.452], [8.209, 4.13, 6.514], [3.106, 8.949, 5.094], [10.002, 7.141, 12.99], [5.053, 5.636, 13.784], [9.949, 3.342, 9.856], [6.301, 1.919, 13.333], [8.014, 2.541, 6.746], [8.266, 6.064, 8.414], [8.606, 7.487, 12.304], [0.682, 6.831, 7.289], [0.907, 7.991, 6.211], [0.466, 9.439, 11.514], [4.275, 7.776, 10.53], [1.533, 2.036, 8.107], [9.472, 9.716, 10.884], [8.243, 2.182, 8.318], [1.514, 5.082, 10.011], [2.145, 10.183, 7.129], [6.48, 2.259, 6.338], [1.945, 9.869, 11.005], [10.131, 0.107, 7.559], [10.202, 5.732, 6.633], [6.808, 4.202, 12.494], [7.892, 6.78, 5.92], [8.597, 5.654, 6.864], [3.987, 2.076, 7.148], [8.492, 9.428, 5.682], [8.57, 6.715, 10.799], [0.58, 4.016, 10.837], [3.836, 6.469, 9.608], [7.669, 2.458, 10.922], [5.31, 1.259, 6.779], [0.48, 10.253, 5.123], [3.565, 2.104, 9.843], [3.064, 2.584, 8.346], [1.568, 10.375, 9.53], [5.166, 7.051, 11.647], [2.675, 5.5, 8.98], [5.722, 7.013, 13.25], [0.018, 5.613, 13.392], [3.163, 9.862, 15.41], [1.49, 5.57, 13.887], [1.9, 9.289, 21.092], [7.171, 0.143, 19.309], [5.573, 1.299, 18.718], [3.592, 0.495, 19.14], [8.898, 9.289, 21.09], [3.554, 9.552, 17.302], [1.924, 6.836, 18.786], [3.65, 8.962, 22.905], [5.244, 0.253, 17.134], [5.315, 8.274, 14.06], [0.134, 0.065, 19.303], [1.895, 1.316, 20.89], [0.26, 4.173, 17.5], [0.247, 5.344, 19.206], [4.814, 8.016, 16.97], [5.399, 4.037, 21.091], [7.097, 5.293, 19.242], [8.9, 4.041, 21.094], [5.275, 6.956, 18.66], [8.825, 2.67, 13.469], [3.648, 1.27, 22.845], [0.148, 6.522, 22.855], [3.65, 10.402, 21.374], [5.386, 5.498, 17.099], [7.149, 6.521, 22.85], [1.9, 4.04, 21.089], [0.108, 7.886, 19.162], [1.821, 8.164, 17.188], [5.046, 3.149, 18.175], [6.949, 4.239, 17.511], [0.152, 3.711, 22.904], [7.106, 7.767, 18.584], [5.398, 7.816, 22.481], [0.148, 10.404, 21.375], [5.235, 3.624, 13.888], [7.148, 3.711, 22.906], [2.149, 2.942, 17.549], [0.148, 8.964, 22.904], [8.896, 1.317, 20.894], [3.606, 5.426, 19.15], [3.672, 4.311, 17.302], [3.563, 8.056, 19.121], [9.145, 0.064, 17.118], [8.864, 1.166, 18.706], [8.844, 6.744, 18.667], [8.898, 7.817, 22.481], [8.9, 6.568, 20.896], [3.65, 6.52, 22.853], [5.398, 2.565, 22.48], [5.396, 1.316, 20.894], [0.148, 1.27, 22.847], [1.694, 1.434, 18.804], [7.147, 8.962, 22.905], [4.034, 3.472, 15.448], [5.396, 6.564, 20.897], [9.286, 7.819, 16.983], [8.899, 2.565, 22.48], [1.898, 7.818, 22.484], [8.866, 5.062, 17.387], [10.017, 3.102, 15.857], [0.149, 5.156, 21.381], [5.4, 9.287, 21.088], [3.65, 5.154, 21.379], [7.15, 1.269, 22.851], [0.1, 9.183, 17.625], [7.149, 5.152, 21.379], [1.898, 6.568, 20.9], [1.899, 2.565, 22.476], [7.15, 10.403, 21.377], [3.649, 3.711, 22.904], [1.897, 5.47, 17.121], [10.404, 2.585, 18.701], [6.327, 4.915, 10.261], [7.295, 3.741, 15.427], [7.417, 2.414, 18.155], [2.138, 1.517, 15.004], [7.005, 9.064, 16.106], [2.982, 7.315, 14.89]]}, "structure_after_r2SCAN": {"cell_angstrom": [10.5, 10.5, 28.0], "elements": "Si O O O O Si Si O O O Si O Si O O Si Si O Si Si O O O O O O O Si O O Si O O O O O O O Si O Si Si O O Si O Si O O O O Si O O O O Si O O O Si O O Si O O Si O O Si Si Si O O O O Hf O O Hf Hf O O O O O Hf O O O O O Hf O O O Hf O O O O O O Hf O O Hf Hf Hf O O O O O Hf O O Hf Hf Hf O O Hf O O Hf O O O O Hf Hf O O Hf O Hf O Hf Hf O Hf Hf O O O Ba O O Ba Ba Ba", "tags": "11111010010010001101010101001101001111001001101010010010000111100101101111211121121112111212112221221111212212122111111222222121212211222212222211111111", "positions_angstrom": [[8.522, 3.484, 14.809], [7.201, 6.887, 13.011], [2.922, 8.606, 10.938], [8.476, 9.071, 12.071], [9.034, 4.935, 14.282], [1.683, 9.349, 5.817], [9.034, 7.258, 9.364], [3.358, 4.165, 8.413], [4.925, 0.256, 5.575], [8.906, 8.872, 9.576], [9.61, 0.079, 6.002], [5.833, 0.377, 8.042], [2.941, 2.142, 11.374], [0.012, 7.313, 8.694], [5.95, 8.423, 5.246], [5.747, 9.278, 8.312], [8.788, 2.138, 9.862], [1.446, 2.777, 11.269], [7.364, 8.308, 6.09], [7.245, 2.576, 12.522], [2.105, 6.207, 7.661], [10.189, 4.729, 11.933], [8.967, 1.576, 5.824], [1.146, 0.018, 17.26], [4.511, 8.769, 7.366], [5.353, 8.734, 9.769], [7.072, 8.589, 7.673], [4.584, 9.181, 5.772], [9.382, 0.727, 10.397], [2.606, 0.576, 11.82], [1.116, 0.447, 8.122], [3.814, 2.986, 12.377], [8.209, 4.13, 6.514], [3.106, 8.949, 5.094], [9.868, 7.034, 13.075], [4.947, 5.544, 13.783], [9.886, 3.325, 9.836], [6.052, 1.79, 13.224], [8.014, 2.541, 6.746], [8.266, 6.064, 8.414], [8.518, 7.445, 12.335], [0.682, 6.831, 7.289], [0.907, 7.991, 6.211], [0.427, 9.417, 11.517], [4.239, 7.782, 10.529], [1.533, 2.036, 8.107], [9.426, 9.692, 10.905], [8.243, 2.182, 8.318], [1.476, 5.071, 9.978], [2.145, 10.183, 7.129], [6.48, 2.259, 6.338], [1.899, 9.87, 11.006], [10.131, 0.107, 7.559], [10.202, 5.732, 6.633], [6.666, 4.092, 12.48], [7.892, 6.78, 5.92], [8.597, 5.654, 6.864], [3.987, 2.076, 7.148], [8.492, 9.428, 5.682], [8.554, 6.706, 10.805], [0.524, 4.004, 10.81], [3.814, 6.486, 9.585], [7.545, 2.395, 10.865], [5.31, 1.259, 6.779], [0.48, 10.253, 5.123], [3.544, 2.061, 9.822], [3.064, 2.584, 8.346], [1.519, 10.352, 9.523], [5.044, 7.02, 11.665], [2.675, 5.5, 8.98], [5.582, 6.941, 13.276], [-0.192, 5.459, 13.428], [2.714, 9.577, 15.417], [1.251, 5.303, 13.975], [1.382, 9.06, 21.091], [6.661, -0.064, 19.279], [5.068, 1.102, 18.733], [3.091, 0.259, 19.144], [8.381, 9.06, 21.09], [3.07, 9.332, 17.349], [1.437, 6.618, 18.796], [3.133, 8.734, 22.904], [4.694, 0.112, 17.119], [5.142, 8.182, 14.09], [-0.361, -0.156, 19.289], [1.378, 1.087, 20.89], [-0.19, 3.959, 17.53], [-0.26, 5.138, 19.201], [4.376, 7.833, 17.013], [4.882, 3.808, 21.09], [6.595, 5.045, 19.227], [8.382, 3.812, 21.093], [4.802, 6.729, 18.693], [8.584, 2.506, 13.438], [3.131, 1.041, 22.844], [-0.369, 6.293, 22.854], [3.133, 10.172, 21.373], [4.919, 5.299, 17.079], [6.632, 6.292, 22.849], [1.383, 3.811, 21.088], [-0.378, 7.675, 19.162], [1.346, 7.931, 17.184], [4.583, 2.965, 18.209], [6.486, 4.033, 17.521], [-0.366, 3.482, 22.903], [6.63, 7.534, 18.641], [4.881, 7.587, 22.48], [-0.369, 10.174, 21.374], [5.094, 3.532, 13.985], [6.63, 3.482, 22.905], [1.713, 2.705, 17.544], [-0.369, 8.735, 22.903], [8.379, 1.088, 20.893], [3.128, 5.202, 19.136], [3.219, 4.101, 17.314], [3.068, 7.837, 19.123], [8.697, -0.123, 17.119], [8.368, 0.954, 18.715], [8.375, 6.524, 18.677], [8.381, 7.588, 22.48], [8.383, 6.339, 20.896], [3.133, 6.291, 22.852], [4.881, 2.336, 22.479], [4.879, 1.087, 20.893], [-0.369, 1.041, 22.846], [1.195, 1.205, 18.811], [6.63, 8.733, 22.904], [3.757, 3.311, 15.419], [4.879, 6.335, 20.896], [8.798, 7.604, 16.995], [8.382, 2.336, 22.479], [1.381, 7.589, 22.484], [8.397, 4.838, 17.381], [9.63, 2.941, 15.842], [-0.368, 4.926, 21.381], [4.883, 9.058, 21.088], [3.133, 4.925, 21.378], [6.632, 1.04, 22.85], [-0.37, 8.96, 17.618], [6.632, 4.924, 21.378], [1.38, 6.339, 20.899], [1.382, 2.336, 22.476], [6.633, 10.174, 21.376], [3.132, 3.482, 22.904], [1.436, 5.239, 17.134], [9.926, 2.363, 18.69], [6.303, 4.936, 10.348], [6.931, 3.591, 15.315], [6.93, 2.174, 18.052], [1.836, 1.304, 15.078], [6.577, 8.956, 16.237], [2.787, 7.053, 14.98]]}, "run_times": ["melt and quench of 2 cells with the learned potential PET-MAD, 64 runs (152 atoms): 2,449 to 5,325 s each on 4 vCPUs (AMD EPYC, Intel Xeon).", "r²SCAN relaxation, 127 runs (152 atoms): 85 to 1,193 s each on 16 vCPUs (AMD EPYC, Intel Xeon).", "HSE06 single point, 4 runs (152 atoms): 328 to 542 s each on 16 vCPUs (AMD EPYC)."]}